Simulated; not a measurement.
{"formula": "Th2S5", "space_group": "Pbcn", "property": "point defect", "of": {"defect": "Br on S's site", "site": ["S", "4c", 0, 0.7517, 0.25]}, "method": {"name": "HSE06 supercell at one k-point, with the atoms held where r²SCAN left them after a search in PBEsol, and corrected for its size", "program": "VASP 6.6.1, with our DFT code for the band gap and the permittivities, and pydefect 0.10.1 for the correction"}, "notes": ["Only the nearest neighbours are listed, so longer bonds may be left out.", "The remaining notes are on the crystal's structure and ground state.", "The gap in r²SCAN is typically 20 to 30% too narrow, by our tests."], "caution": "Some of these results are doubtful; see the notes after them.", "values": {"host_band_gap_eV": 2.74, "stable_charges": [1, -1], "transition_levels": [{"charges": "+1/-1", "above_valence_band_eV": 2.29, "below_conduction_band_eV": 0.45}]}, "structure": {"cell": {"a": 7.646, "b": 10.226, "c": 7.686}, "sites": [["Th", "8d", 0.2325, 0.1461, 0.0203], ["S", "4c", 0, 0.7517, 0.25], ["S", "8d", 0.0978, 0.3986, 0.1506], ["S", "8d", 0.1381, 0.1082, 0.389]], "relaxed_in": "r²SCAN", "starting_structure": "a calculated one from the Materials Project"}, "ground_state": {"method": "r²SCAN", "program": "our DFT code", "energy_above_hull_meV_per_atom": 0, "magnetic_order": "none"}, "notes_on_the_results": {"notes": ["Charges from +1 to −1 were calculated, in a supercell of 56 atoms whose images lie 10.8 Å apart. There, at one mean-value k-point, away from Γ, VASP relaxed 13 defect structures with PBEsol, and then, with r²SCAN, the best at each charge that the defect held. A relaxation stops, often at its first step in the second functional, once it is predicted to gain under 4 meV more in the first or 8 meV in the second, and that gain is counted. One that runs out of steps may have up to 50 meV left. The size correction (after Kumagai and Oba) uses a static permittivity of 18 to 33 by axis. Of three sites it is on the one that is lowest at a charge of +1, by 0.22 and 0.24 eV in PBEsol. Its other charges were started only there, and on another site its levels may differ.", "VASP then ran HSE06 on three of the defect's structures and on the perfect cell, with the atoms held. Those are the states that were stable in r²SCAN or might become so, and the hybrid hasn't tested any other charge. The valence-band top is the perfect cell's highest level, moved by r²SCAN's step from its k-point to the true top, and the gap of 2.7 eV is HSE06's by our DFT code. These values leave out spin–orbit coupling, which widens the ground state's gap by 0.02 eV.", "As the Fermi level rises through the gap, the defect's charge goes from +1 to −1. (+1/−1) lies 2.29 eV above the valence-band top and 0.45 eV below the conduction-band bottom. It takes more than one electron at once (negative U), and there the charge 0 lies 0.25 eV higher.", "Counting from the valence-band top, the study from r²SCAN's energies, in the same gap, has (+1/−1) at 2.19 eV.", "At a charge of +1, it has 4 Th at 3.06 Å and 8 S at 3.28 to 3.51 Å, where S had 4 Th at 2.92 Å and 8 S at 3.30 to 3.52 Å. At a charge of −1, it has 4 Th at 3.06 to 3.12 Å and 8 S at 3.29 to 3.51 Å, where S had 4 Th at 2.92 Å and 8 S at 3.30 to 3.52 Å.", "Much of the conduction-band bottom lies on Th, whose 5f levels r²SCAN misplaces, so the defect's levels are less sure than usual.", "HSE06 often makes so wide a gap too narrow, by a few tenths of an eV or, in the widest, by over 2 eV, so levels may lie further from one edge or both than is given, and one just inside the true gap may be missed."], "on_the_method": {"known_error": "Twenty donors' levels were 0.13 eV from measured ones on average, but the eight deeper than 0.1 eV were 0.3 off and the worst 1.2."}}, "run_times": {"this_property": ["Our DFT code, r²SCAN single point (28 atoms, 3×3×3 k-mesh): 25 s on 4 vCPUs (Intel Xeon).", "Our DFT code, HSE06 single point with band energies (28 atoms, 3×3×3 k-mesh, bands at 5 k-points): 3.5 min on 32 vCPUs (AMD EPYC).", "Our DFT code, r²SCAN single point with band energies (28 atoms, 32 k-points, bands at 4 k-points): 40 s on 4 vCPUs (Intel Xeon).", "Our DFT code, r²SCAN DFPT Γ-point phonons, permittivity and Born charges with their ground state (28 atoms, 36 k-points, 100-point k-mesh for the density and further k-points of its own for the field's response): 7.6 min on 16 vCPUs (Intel Xeon).", "pydefect, finite-size charge corrections, 16 runs: 2 to 3 s each on 4 vCPUs, summing to 33 s.", "Its runs, timed or not, include those on the perfect crystal, and the semilocal search for the defect's structures."]}}